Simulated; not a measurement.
{"series": "HfF3*, on the clean faces of conductors", "what_changes": "the face", "about": "These values are gathered from the members' own records, and the series may have further members that aren't given here. A pair of members is compared in the methods that have both. The methods disagree on it if two put it in opposite orders, each by more than any stated margin, and it's otherwise too close to tell if one is within that margin. Signs are counted likewise. A percentage is null where the mean size is within the margin. Agreement between methods doesn't show that they're right.", "quantities": [{"quantity": "the energy of HfF3(g) → HfF3*, in eV", "methods_and_checks": ["Plane-wave PAW DFT. rev-vdW-DF2 made the structures and vibrations, from starts that learned potentials proposed, and r²SCAN+rVV10, optB88-vdW and RPBE are single points on those structures. optB88-vdW is close kin to rev-vdW-DF2, so their agreement shows little, and RPBE has no dispersion, so it binds large fragments too weakly. A star marks what is adsorbed. Each fragment is alone in its cell on a clean face, where a film that grows is crowded and rough. Energies are electronic, with no zero-point energy unless they say so. Against 9 binding energies of H, O and small molecules on Ru, Rh and Ir, derived from measurements, the mean absolute error was 0.33 eV (29% of the mean size) in rev-vdW-DF2, 0.49 (43%) in r²SCAN+rVV10, 0.33 (29%) in optB88-vdW and 0.29 (25%) in RPBE. In rev-vdW-DF2, all of them were too strong. RPBE's error is mostly that of NH₃ and two alkanes, which it binds too weakly or not at all. In rev-vdW-DF2, 7 differences between them of over 0.2 eV (0.61 on average) were 25% off, and 100% had the right sign. So rev-vdW-DF2 missed our pass mark (0.2 eV and 25%, with differences under 50% off and 85% right in sign). Trends between faces are barely tested. No measured case had a halogen, a precursor or a large ligand, or was on Mo or a compound. In all 26 whole reactions that were checked against tabulated enthalpies (of metal halides, carbonyls and RuO₄), all four methods put the way from the gaseous precursor to the film too far uphill, by a mean 1.6 to 1.9 eV a molecule (47% to 57% of the mean size). Their spread doesn't show this error, and how it's shared among the steps is unknown."], "members": [{"member": "HfN(100)", "rev-vdW-DF2": -3.61, "r²SCAN+rVV10": -4.19, "optB88-vdW": -3.79, "RPBE": -2.61}, {"member": "HfSi(210)", "rev-vdW-DF2": -3.25, "r²SCAN+rVV10": -3.57, "optB88-vdW": -3.27, "RPBE": -2.37}], "agreement": {"margin": 0.05, "all methods but RPBE": {"on_each_member's_sign": {"agree": 2, "disagree": 0}, "on_each_pair's_order": {"agree": 1, "disagree": 0}}, "all methods": {"on_each_member's_sign": {"agree": 2, "disagree": 0}, "on_each_pair's_order": {"agree": 1, "disagree": 0}}, "r²SCAN+rVV10 against rev-vdW-DF2": {"on_each_member's_sign": {"agree": 2, "disagree": 0}, "on_each_pair's_order": {"agree": 1, "disagree": 0}, "mean_difference": -0.45, "mean_absolute_difference_as_percent_of_the_mean_size": 13.1, "mean_absolute_difference_in_changes_between_members_as_percent_of_their_mean_size": 72.2}, "optB88-vdW against rev-vdW-DF2": {"on_each_member's_sign": {"agree": 2, "disagree": 0}, "on_each_pair's_order": {"agree": 1, "disagree": 0}, "mean_difference": -0.1, "mean_absolute_difference_as_percent_of_the_mean_size": 2.9, "mean_absolute_difference_in_changes_between_members_as_percent_of_their_mean_size": 44.4}, "RPBE against rev-vdW-DF2": {"on_each_member's_sign": {"agree": 2, "disagree": 0}, "on_each_pair's_order": {"agree": 1, "disagree": 0}, "mean_difference": 0.94, "mean_absolute_difference_as_percent_of_the_mean_size": 27.4, "mean_absolute_difference_in_changes_between_members_as_percent_of_their_mean_size": 33.3}}}]}